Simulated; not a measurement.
{"formula": "Cu6SnWS8", "space_group": "P-4m2", "property": "optical response and colour of a metal", "method": {"name": "r²SCAN", "program": "dft", "known_error": "In our tests on 21 metals, its reflectance near 633 nm missed the measured one by 4 percentage points in the median, but by 19 to 28 in copper, TiN and AuAl₂, and in an earlier test by 38 in VN."}, "notes": ["The spectrum is that of independent particles, without local fields or spin–orbit coupling. The free electrons' damping isn't calculated, but taken as 0.1 eV. The transitions between bands are smeared by 0.1 eV, and their lifetimes, which would smooth peaks and dips, are left out.", "A reflectance is a flat surface's at normal incidence, and the colour is that of its mirror reflection in daylight. They and ε are means over polarisations. The film is free-standing and has that mean ε, and the sunlight is AM1.5G. The sphere is far smaller than the wavelength, and a value for a range is a mean over photon energy. The dip is the lowest clear local minimum from 390 to 750 nm, and its place is only rough.", "r²SCAN puts the filled d bands of Cu too high, so any transitions from them begin too low, in a true metal by some tenths of an eV.", "The remaining notes are on the crystal's structure and ground state.", "The ground state's two gaps alone don't show whether spin–orbit coupling has inverted the bands.", "r²SCAN puts Cu's and Ag's filled d levels too high, so such a compound's gap is typically 0.6 to 1.1 eV too narrow, and can close."], "caution": "Some of these results are doubtful; see the notes after them.", "structure": {"cell": {"a": 7.567, "c": 5.236}, "sites": [["Cu", "2g", 0, 0.5, 0.4933], ["Cu", "4h", 0.249, 0.249, 0], ["Sn", "1c", 0.5, 0.5, 0.5], ["W", "1d", 0, 0, 0.5], ["S", "4j", 0.2432, 0, 0.7449], ["S", "4k", 0.2349, 0.5, 0.7626]], "relaxed_in": "r²SCAN", "starting_structure": "a calculated one from the Materials Project"}, "values": {"unscreened_plasma_energy_of_free_electrons_eV": null, "polarisation_of_plasmon_and_onset": "none, as they are those of the mean ε", "lowest_plasmon_eV": null, "interband_onset_eV": 0.63, "reflectance_percent": {"450 nm": 39, "550 nm": 36, "633 nm": 37, "650 nm": 38}, "permittivity_at_633_nm": {"ε1": 5.9, "ε2": 10}, "dip_in_reflectance": {"wavelength_nm": 600, "reflectance_percent": 35}, "interband_ε2": {"0.5 eV": 0.63, "0.75 eV": 2.2, "1 eV": 12, "1.25 eV": 15, "1.5 eV": 10, "2 eV": 9.7, "3 eV": 5.6, "5 eV": 6.4}, "colour_CIELAB": {"L*": 67, "a*": -2, "b*": -2, "C*": 3}, "sunlight_absorbed_by_an_opaque_piece_percent": 61, "daylight_through_a_10_nm_film_percent": 40, "width_of_hyperbolic_range_eV": 0.0, "absorption_of_a_small_sphere_in_water_um2_per_um3": {"400 to 700 nm": 19, "700 to 1350 nm": 4.7}, "mean_interband_ε2_from_800_to_2500_nm": 8.8}, "ground_state": {"method": "r²SCAN", "program": "dft", "energy_above_hull_meV_per_atom": 51, "magnetic_order": "none"}, "notes_on_the_results": {"notes": ["In this method it is a semimetal, whose few free carriers depend on how the Fermi level is smeared. Their plasma energy comes out about 0.2 eV, which is too rough to count as a value, and the plasmon gets none either.", "Up to 8 eV, the mean ε₂ of the transitions between bands has local peaks of 16 at 1.2 eV, 12 at 2.5 eV and 7.0 at 6.1 eV. It first reaches 1 at 0.63 eV.", "Between 0.5 and 5 eV, a small sphere of it in water absorbs with its most prominent peak at 3.20 eV, where its cross-section for each volume is 35 μm² per μm³ and ε is 0.37 + 4.7i for the polarisation that absorbs most. The sphere's plasmon needs ε₁ near −3.5 and a small ε₂.", "From 2.64 eV to 2.79 eV, ε₁ is negative for one polarisation and positive for another, and that is the widest of several such stretches. But to count as hyperbolic it has to be larger in size than ε₂ in both, and no such range is 0.05 eV wide. Within that stretch it comes nearest at 2.72 eV, where ε is −0.50 + 7.9i across c and 1.9 + 12i along c.", "The remaining notes are on the crystal's structure and ground state.", "The crystal lies 51 meV per atom above another structure of this formula, one from OQMD in space group F-43m."]}, "run_times": {"this_property": ["r²SCAN single point with independent-particle optics (16 atoms, 192 k-points, 96-point k-mesh for the optics, 188 bands, k·p interpolation between the k-points): 2.8 min on 4 vCPUs (Intel Xeon)."]}}